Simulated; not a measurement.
{"series": "Monolayers with Ga as an interstitial", "what_changes": "the host", "about": "These values are gathered from the members' own records, and the series may have further members that aren't given here. A pair of members is compared in the methods that have both. The methods disagree on it if two put it in opposite orders, each by more than any stated margin, and it's otherwise too close to tell if one is within that margin. Signs are counted likewise. A percentage is null where the mean size is within the margin. Agreement between methods doesn't show that they're right.", "quantities": [{"quantity": "the neutral defect's formation energy, with every element from its own phase, in eV", "methods_and_checks": ["Plane-wave DFT, of single defects or pairs in free-standing monolayers, in cells of 72 to 252 sites at Γ, with no spin–orbit coupling. Each charge's lowest shape and spin was searched for, and charged cells are corrected to a lone defect. HSE06, r²SCAN+rVV10 and rev-vdW-DF2 are relaxed on their own lattices. The screened hybrid, whose exact exchange follows the sheet's screening, is a single point on HSE06's structure. X_Y is X on a site of Y, v a vacancy, ad an adatom and i an interstitial. The levels missed their lab check, by about 15% of the gap against 12 that were measured on substrates, and ordered those no better than chance. HSE06's type of doping was right in 24 of 26 cases. No formation energy was checked against a measurement."], "members": [{"member": "Ga_i in GaSe", "note": "At the charge 0 the same atoms were 0.8 eV lower as another defect, in HSE06, which isn't counted.", "HSE06": 2.81, "r²SCAN+rVV10": 2.82, "rev-vdW-DF2": 2.41}, {"member": "Ga_i in GaS", "note": "At the charge 0 the same atoms were 1.4 eV lower as another defect, in HSE06, which isn't counted.", "HSE06": 3.52, "r²SCAN+rVV10": 3.5, "rev-vdW-DF2": 3.1}, {"member": "Ga_i in GaTe", "note": "At the charge 0 the same atoms were 0.2 eV lower as another defect, in HSE06, which isn't counted.", "HSE06": 2.05, "r²SCAN+rVV10": 2.09, "rev-vdW-DF2": 1.7}], "agreement": {"margin": 0.1, "all methods": {"on_each_member's_sign": {"agree": 3, "disagree": 0}, "on_each_pair's_order": {"agree": 3, "disagree": 0}}, "r²SCAN+rVV10 against HSE06": {"on_each_member's_sign": {"agree": 3, "disagree": 0}, "on_each_pair's_order": {"agree": 3, "disagree": 0}, "mean_difference": 0.01, "mean_absolute_difference_as_percent_of_the_mean_size": 0.8, "mean_absolute_difference_in_changes_between_members_as_percent_of_their_mean_size": 4.1}, "rev-vdW-DF2 against HSE06": {"on_each_member's_sign": {"agree": 3, "disagree": 0}, "on_each_pair's_order": {"agree": 3, "disagree": 0}, "mean_difference": -0.39, "mean_absolute_difference_as_percent_of_the_mean_size": 14.0, "mean_absolute_difference_in_changes_between_members_as_percent_of_their_mean_size": 4.8}}}, {"quantity": "the (+1/0) level, in eV above the middle of each method's own gap", "methods_and_checks": ["Plane-wave DFT, of single defects or pairs in free-standing monolayers, in cells of 72 to 252 sites at Γ, with no spin–orbit coupling. Each charge's lowest shape and spin was searched for, and charged cells are corrected to a lone defect. HSE06, r²SCAN+rVV10 and rev-vdW-DF2 are relaxed on their own lattices. The screened hybrid, whose exact exchange follows the sheet's screening, is a single point on HSE06's structure. X_Y is X on a site of Y, v a vacancy, ad an adatom and i an interstitial. The levels missed their lab check, by about 15% of the gap against 12 that were measured on substrates, and ordered those no better than chance. HSE06's type of doping was right in 24 of 26 cases. No formation energy was checked against a measurement."], "members": [{"member": "Ga_i in GaSe", "note": "HSE06's gap is 2.85 eV. At the charge 0 the same atoms were 0.8 eV lower as another defect, in HSE06, which isn't counted.", "HSE06": 0.19, "screened hybrid": 0.12, "r²SCAN+rVV10": 0.03, "rev-vdW-DF2": 0.26}, {"member": "Ga_i in GaS", "note": "HSE06's gap is 3.24 eV. At the charge 0 the same atoms were 1.4 eV lower as another defect, in HSE06, which isn't counted. This interstitial is highly metastable, and pushes one of the host's atoms off its site at only some charges. Each form is the lowest that stayed inside the sheet, so its levels and its stable and mid-gap charges may join different centres, and depend on which forms count.", "HSE06": 0.1, "screened hybrid": 0.03, "r²SCAN+rVV10": -0.02, "rev-vdW-DF2": 0.06}, {"member": "Ga_i in GaTe", "note": "HSE06's gap is 2.17 eV. At the charge 0 the same atoms were 0.2 eV lower as another defect, in HSE06, which isn't counted. In HSE06 the charge 0 is never the lowest (negative U).", "HSE06": 0.37, "screened hybrid": 0.31, "r²SCAN+rVV10": 0.28, "rev-vdW-DF2": 0.34}], "agreement": {"margin": 0.1, "all methods": {"on_each_member's_sign": {"agree": 1, "disagree": 0, "too_close_to_tell": 2}, "on_each_pair's_order": {"agree": 1, "disagree": 0, "too_close_to_tell": 2}}, "screened hybrid against HSE06": {"on_each_member's_sign": {"agree": 2, "disagree": 0, "too_close_to_tell": 1}, "on_each_pair's_order": {"agree": 2, "disagree": 0, "too_close_to_tell": 1}, "mean_difference": -0.0667, "mean_absolute_difference_as_percent_of_the_mean_size": 30.3, "mean_absolute_difference_in_changes_between_members_as_percent_of_their_mean_size": 3.7}, "r²SCAN+rVV10 against HSE06": {"on_each_member's_sign": {"agree": 1, "disagree": 0, "too_close_to_tell": 2}, "on_each_pair's_order": {"agree": 2, "disagree": 0, "too_close_to_tell": 1}, "mean_difference": -0.123, "mean_absolute_difference_as_percent_of_the_mean_size": 56.1, "mean_absolute_difference_in_changes_between_members_as_percent_of_their_mean_size": 25.9}, "rev-vdW-DF2 against HSE06": {"on_each_member's_sign": {"agree": 2, "disagree": 0, "too_close_to_tell": 1}, "on_each_pair's_order": {"agree": 1, "disagree": 0, "too_close_to_tell": 2}, "mean_difference": 0.0, "mean_absolute_difference_as_percent_of_the_mean_size": 21.2, "mean_absolute_difference_in_changes_between_members_as_percent_of_their_mean_size": 40.7}}}, {"quantity": "the (0/-1) level, in eV above the middle of each method's own gap", "methods_and_checks": ["Plane-wave DFT, of single defects or pairs in free-standing monolayers, in cells of 72 to 252 sites at Γ, with no spin–orbit coupling. Each charge's lowest shape and spin was searched for, and charged cells are corrected to a lone defect. HSE06, r²SCAN+rVV10 and rev-vdW-DF2 are relaxed on their own lattices. The screened hybrid, whose exact exchange follows the sheet's screening, is a single point on HSE06's structure. X_Y is X on a site of Y, v a vacancy, ad an adatom and i an interstitial. The levels missed their lab check, by about 15% of the gap against 12 that were measured on substrates, and ordered those no better than chance. HSE06's type of doping was right in 24 of 26 cases. No formation energy was checked against a measurement."], "members": [{"member": "Ga_i in GaSe", "note": "HSE06's gap is 2.85 eV. At the charge 0 the same atoms were 0.8 eV lower as another defect, in HSE06, which isn't counted.", "HSE06": 0.52, "screened hybrid": 0.52, "r²SCAN+rVV10": 0.41, "rev-vdW-DF2": 0.53}, {"member": "Ga_i in GaS", "note": "HSE06's gap is 3.24 eV. At the charge 0 the same atoms were 1.4 eV lower as another defect, in HSE06, which isn't counted. At the charge -1 the same atoms were 0.4 eV lower as another defect, in HSE06, which isn't counted. This interstitial is highly metastable, and pushes one of the host's atoms off its site at only some charges. Each form is the lowest that stayed inside the sheet, so its levels and its stable and mid-gap charges may join different centres, and depend on which forms count.", "HSE06": 0.68, "screened hybrid": 0.69, "r²SCAN+rVV10": 0.6, "rev-vdW-DF2": 0.56}, {"member": "Ga_i in GaTe", "note": "HSE06's gap is 2.17 eV. At the charge 0 the same atoms were 0.2 eV lower as another defect, in HSE06, which isn't counted. In HSE06 the charge 0 is never the lowest (negative U).", "HSE06": 0.31, "screened hybrid": 0.32, "r²SCAN+rVV10": 0.29, "rev-vdW-DF2": 0.26}], "agreement": {"margin": 0.1, "all methods": {"on_each_member's_sign": {"agree": 3, "disagree": 0}, "on_each_pair's_order": {"agree": 2, "disagree": 0, "too_close_to_tell": 1}}, "screened hybrid against HSE06": {"on_each_member's_sign": {"agree": 3, "disagree": 0}, "on_each_pair's_order": {"agree": 3, "disagree": 0}, "mean_difference": 0.00667, "mean_absolute_difference_as_percent_of_the_mean_size": 1.3, "mean_absolute_difference_in_changes_between_members_as_percent_of_their_mean_size": 2.7}, "r²SCAN+rVV10 against HSE06": {"on_each_member's_sign": {"agree": 3, "disagree": 0}, "on_each_pair's_order": {"agree": 3, "disagree": 0}, "mean_difference": -0.07, "mean_absolute_difference_as_percent_of_the_mean_size": 13.9, "mean_absolute_difference_in_changes_between_members_as_percent_of_their_mean_size": 24.3}, "rev-vdW-DF2 against HSE06": {"on_each_member's_sign": {"agree": 3, "disagree": 0}, "on_each_pair's_order": {"agree": 2, "disagree": 0, "too_close_to_tell": 1}, "mean_difference": -0.0533, "mean_absolute_difference_as_percent_of_the_mean_size": 11.9, "mean_absolute_difference_in_changes_between_members_as_percent_of_their_mean_size": 35.1}}}]}